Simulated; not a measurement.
{"material": "amorphous Ti₁O₁.₂₂N₀.₅₂ on 4H-SiC", "family": "amorphous insulators on GaN and silicon carbide", "design": {"channel": "4H-SiC", "host": "Ti", "guest": null, "share": 0.1, "nitrogen": 0.3}, "what": "one cell of amorphous Ti₁O₁.₂₂N₀.₅₂", "formula": "Ti39N20O48", "method": "Quenched from the melt with the learned potential PET-MAD, which also gave the vibrations, and relaxed with its cell in r²SCAN (our DFT code). The gap with vibrations is from one snapshot, so its difference from the gap at rest is noisy. A gap is at Γ. It passes over one filled level for every 20 anions, and up to as many empty ones that are spread over fewer than ten atoms. Our DFT code is version 0.2.0, and VASP is version 6.6.1, in our patched build r10. PET-MAD gives forces in two ways, as the gradient of its energy and by a quicker direct prediction, which needn't agree with it. This cell was quenched with the gradient, and the glasses in the method's own check against measurements with the direct forces. The optical permittivity is from r²SCAN in VASP.", "check_against_measurements": {"summary": "Barriers for holes were compared with 18 photoemission values from three groups, mostly of simple oxides on GaN. A change of insulator within one group's values was 0.63 eV off, against 1.03 eV for predicting no change, but among the metal oxides alone it was hardly better than predicting no change. Barriers for electrons failed the same check (1.6 eV off, no better than no change), and oxynitrides, the interface's own dipole and the other properties are unchecked.", "properties": {"barrier for holes": {"bar": "missed, with an error in a change of 0.63 eV, where 0.5 was allowed and predicting no change gives 1.03", "least_change_taken_as_resolved": "0.65 eV"}}, "failed": {"barrier for electrons": "an error in a change of 1.63 eV, against a bar of 0.50 and 1.60 for predicting no change"}}, "known_limit": "Against 12 measured cases on GaN and SiC, ten of this method's conduction edges were within about 0.8 eV, as often high as low. MgO's was about 3 eV too low, and that of an oxide of Al and Ti 1.5 eV too high. So a change in the barrier for electrons between insulators was no better than predicting none.", "caveats": ["By our own rule, a cell is partly crystallised if its cations' strongest Bragg peak is over half a perfect crystal's. Glassy ones have 0.15 to 0.4 of it, and some lie between.", "The hybrid's gaps of these glasses can miss those of real films by about 2 eV either way. Silica's is 9.9 eV against a measured 8.9 (Afanas'ev and Stesmans, 2000), and MgO's barriers on GaN are 2.3 eV for holes and 0.1 for electrons, against a measured 1.2 and 2.8 (Supardan and colleagues, 2019)."], "quench_ps": 14.1, "partly_crystallised": false, "density_g_cm3": 3.546, "optical_permittivity_zz": 5.762, "gap_ev": {"r2scan": 2.29, "hse06": 3.186, "dielectric_dependent_pbe0": 3.33, "dielectric_dependent_pbe0_with_vibrations": 3.059}, "cations": {"Ti": {"anions_around": 5.179, "median_bond_angstrom": 1.939}}, "largest_force_left_ev_angstrom": 0.049, "structure_from_learned_potential": {"lattice_angstrom": [[11.101, 0.0, 0.0], [0.0, 11.101, 0.0], [0.0, 0.0, 11.101]], "sites_fractional": [["O", 0.3051, 0.3369, 0.6135], ["O", 0.2667, 0.6573, 0.5961], ["O", 0.4636, 0.9896, 0.277], ["N", 0.5906, 0.3376, 0.0586], ["N", 0.1415, 0.4218, 0.0223], ["O", 0.7205, 0.5341, 0.6424], ["Ti", 0.9969, 0.5736, 0.3821], ["Ti", 0.2036, 0.7816, 0.3099], ["Ti", 0.2233, 0.0918, 0.8448], ["Ti", 0.7467, 0.3247, 0.0034], ["Ti", 0.7181, 0.7677, 0.1741], ["Ti", 0.5994, 0.2727, 0.3995], ["Ti", 0.427, 0.6809, 0.5063], ["N", 0.0972, 0.4615, 0.4805], ["O", 0.1394, 0.9026, 0.603], ["O", 0.6424, 0.9197, 0.1779], ["Ti", 0.6432, 0.0106, 0.3323], ["O", 0.0061, 0.9592, 0.4033], ["O", 0.6098, 0.775, 0.7559], ["Ti", 0.2319, 0.4817, 0.5854], ["O", 0.0338, 0.7006, 0.7147], ["O", 0.7116, 0.2201, 0.7168], ["Ti", 0.4265, 0.6795, 0.203], ["Ti", 0.9588, 0.472, 0.0878], ["O", 0.7238, 0.7415, 0.0138], ["O", 0.8834, 0.7558, 0.2129], ["N", 0.9493, 0.6012, 0.9795], ["O", 0.7909, 0.9187, 0.3509], ["N", 0.3269, 0.9629, 0.8299], ["Ti", 0.4538, 0.2861, 0.9679], ["Ti", 0.8674, 0.2385, 0.4909], ["Ti", 0.6956, 0.5205, 0.4623], ["O", 0.1032, 0.8729, 0.2028], ["Ti", 0.9918, 0.7287, 0.8772], ["O", 0.2815, 0.2247, 0.9331], ["N", 0.8376, 0.576, 0.4158], ["N", 0.7567, 0.0982, 0.4961], ["N", 0.2395, 0.6689, 0.1986], ["Ti", 0.6321, 0.1139, 0.6202], ["O", 0.2358, 0.9499, 0.3762], ["O", 0.3788, 0.5178, 0.4684], ["N", 0.3838, 0.7644, 0.3641], ["Ti", 0.4764, 0.9592, 0.1067], ["Ti", 0.9416, 0.9022, 0.2517], ["O", 0.3305, 0.0537, 0.539], ["O", 0.4927, 0.1125, 0.0391], ["O", 0.7492, 0.1232, 0.9672], ["N", 0.0377, 0.4896, 0.2387], ["Ti", 0.766, 0.3745, 0.6849], ["O", 0.1791, 0.2005, 0.4458], ["O", 0.5232, 0.2171, 0.5624], ["Ti", 0.5495, 0.7354, 0.9342], ["O", 0.7662, 0.4143, 0.8593], ["O", 0.0849, 0.2802, 0.8399], ["Ti", 0.8644, 0.9666, 0.5022], ["N", 0.5968, 0.4292, 0.3284], ["O", 0.1377, 0.1758, 0.1618], ["O", 0.1629, 0.1176, 0.6918], ["O", 0.657, 0.1642, 0.2861], ["N", 0.4361, 0.7842, 0.067], ["N", 0.6042, 0.6566, 0.2189], ["Ti", 0.7281, 0.712, 0.6682], ["N", 0.4183, 0.5088, 0.1716], ["N", 0.7789, 0.4734, 0.0907], ["O", 0.9211, 0.3202, 0.6431], ["O", 0.5766, 0.0112, 0.7385], ["O", 0.5951, 0.5791, 0.9432], ["Ti", 0.3519, 0.2179, 0.5111], ["Ti", 0.4528, 0.8779, 0.7422], ["Ti", 0.225, 0.3974, 0.8698], ["Ti", 0.1062, 0.3397, 0.3598], ["N", 0.4034, 0.7472, 0.8391], ["O", 0.4168, 0.8355, 0.5853], ["Ti", 0.7711, 0.583, 0.9425], ["Ti", 0.6002, 0.0802, 0.9053], ["O", 0.3791, 0.426, 0.9094], ["Ti", 0.6018, 0.4872, 0.1627], ["O", 0.9781, 0.1062, 0.5604], ["Ti", 0.1405, 0.0196, 0.1151], ["O", 0.5602, 0.9865, 0.4769], ["N", 0.0887, 0.0658, 0.9584], ["O", 0.5909, 0.6613, 0.5133], ["Ti", 0.2195, 0.5005, 0.163], ["Ti", 0.1489, 0.0389, 0.5004], ["O", 0.9477, 0.268, 0.3575], ["Ti", 0.4052, 0.4245, 0.3278], ["O", 0.1824, 0.4896, 0.743], ["N", 0.4283, 0.2621, 0.3695], ["O", 0.814, 0.8409, 0.5956], ["O", 0.911, 0.876, 0.9147], ["O", 0.9294, 0.2953, 0.0444], ["O", 0.5216, 0.2198, 0.8425], ["O", 0.9375, 0.0126, 0.1304], ["Ti", 0.0103, 0.1903, 0.7171], ["O", 0.8184, 0.6732, 0.7996], ["O", 0.089, 0.7184, 0.4237], ["O", 0.2952, 0.9667, 0.079], ["Ti", 0.1262, 0.7458, 0.5955], ["Ti", 0.4018, 0.9352, 0.4289], ["Ti", 0.2983, 0.8289, 0.9432], ["N", 0.2461, 0.3843, 0.2783], ["N", 0.7294, 0.3454, 0.5092], ["O", 0.9145, 0.0978, 0.7999], ["Ti", 0.0866, 0.2524, 0.0181], ["O", 0.1445, 0.7712, 0.9292], ["O", 0.569, 0.9227, 0.9495], ["Ti", 0.9071, 0.0272, 0.9543]]}, "structure_after_r2scan": {"lattice_angstrom": [[11.009, -0.033, -0.027], [-0.033, 11.23, -0.232], [-0.027, -0.232, 11.046]], "sites_fractional": [["O", 0.3119, 0.3376, 0.6201], ["O", 0.2731, 0.6529, 0.6078], ["O", 0.4618, 0.9852, 0.282], ["N", 0.5922, 0.3404, 0.0629], ["N", 0.1402, 0.4236, 0.0224], ["O", 0.7234, 0.5309, 0.6418], ["Ti", 0.0069, 0.5616, 0.3894], ["Ti", 0.2, 0.7804, 0.3106], ["Ti", 0.2189, 0.0929, 0.8491], ["Ti", 0.7469, 0.3328, 0.0016], ["Ti", 0.7158, 0.7737, 0.1705], ["Ti", 0.5978, 0.2755, 0.3946], ["Ti", 0.4281, 0.6808, 0.5112], ["N", 0.1056, 0.4466, 0.4807], ["O", 0.1407, 0.9021, 0.6116], ["O", 0.6409, 0.9247, 0.1739], ["Ti", 0.644, 0.0108, 0.3342], ["O", 0.0058, 0.9445, 0.407], ["O", 0.6075, 0.7771, 0.7559], ["Ti", 0.2348, 0.478, 0.5919], ["O", 0.0305, 0.6931, 0.7017], ["O", 0.7155, 0.2212, 0.7065], ["Ti", 0.4277, 0.6841, 0.2029], ["Ti", 0.9558, 0.4852, 0.0817], ["O", 0.717, 0.743, 0.0086], ["O", 0.8824, 0.7576, 0.1989], ["N", 0.9481, 0.6034, 0.9683], ["O", 0.7875, 0.9117, 0.3462], ["N", 0.322, 0.9655, 0.8349], ["Ti", 0.4545, 0.2861, 0.9699], ["Ti", 0.8684, 0.2341, 0.4875], ["Ti", 0.7024, 0.5176, 0.4641], ["O", 0.1056, 0.8758, 0.2031], ["Ti", 0.984, 0.7268, 0.8668], ["O", 0.2806, 0.2248, 0.9389], ["N", 0.8451, 0.5735, 0.4184], ["N", 0.759, 0.094, 0.4902], ["N", 0.2444, 0.6769, 0.1907], ["Ti", 0.632, 0.1086, 0.6161], ["O", 0.2364, 0.9425, 0.3848], ["O", 0.3779, 0.5184, 0.4697], ["N", 0.3847, 0.7585, 0.3688], ["Ti", 0.4736, 0.9619, 0.1079], ["Ti", 0.9425, 0.8999, 0.2475], ["O", 0.3361, 0.0554, 0.5445], ["O", 0.4926, 0.1142, 0.0426], ["O", 0.7506, 0.1215, 0.9667], ["N", 0.0401, 0.517, 0.2282], ["Ti", 0.769, 0.3746, 0.6817], ["O", 0.1864, 0.193, 0.4455], ["O", 0.5296, 0.2168, 0.556], ["Ti", 0.544, 0.736, 0.9303], ["O", 0.7636, 0.4147, 0.8555], ["O", 0.0834, 0.2746, 0.8457], ["Ti", 0.8623, 0.9598, 0.4999], ["N", 0.5968, 0.4317, 0.3295], ["O", 0.1322, 0.182, 0.1724], ["O", 0.1646, 0.1189, 0.6914], ["O", 0.6522, 0.1614, 0.2855], ["N", 0.436, 0.7868, 0.0671], ["N", 0.6071, 0.6612, 0.2215], ["Ti", 0.7213, 0.7136, 0.6629], ["N", 0.4203, 0.5125, 0.1749], ["N", 0.7762, 0.4847, 0.0849], ["O", 0.9248, 0.3169, 0.6415], ["O", 0.5773, 0.0136, 0.7384], ["O", 0.5908, 0.5815, 0.9246], ["Ti", 0.3588, 0.2177, 0.5151], ["Ti", 0.4511, 0.8841, 0.7489], ["Ti", 0.2236, 0.3936, 0.8692], ["Ti", 0.1178, 0.3142, 0.3621], ["N", 0.397, 0.7524, 0.8351], ["O", 0.414, 0.8375, 0.5881], ["Ti", 0.7641, 0.5862, 0.933], ["Ti", 0.5992, 0.079, 0.9092], ["O", 0.3802, 0.4208, 0.909], ["Ti", 0.6015, 0.4912, 0.1706], ["O", 0.9817, 0.1025, 0.5576], ["Ti", 0.1365, 0.0253, 0.1212], ["O", 0.5634, 0.9827, 0.4807], ["N", 0.0864, 0.0704, 0.9645], ["O", 0.5953, 0.6615, 0.5213], ["Ti", 0.2148, 0.5069, 0.1632], ["Ti", 0.1511, 0.0312, 0.515], ["O", 0.9526, 0.2659, 0.3554], ["Ti", 0.4012, 0.4259, 0.3271], ["O", 0.1784, 0.4871, 0.7489], ["N", 0.4245, 0.2669, 0.3699], ["O", 0.8057, 0.8422, 0.5952], ["O", 0.9098, 0.8771, 0.9104], ["O", 0.927, 0.3031, 0.0488], ["O", 0.5265, 0.218, 0.8454], ["O", 0.938, 0.012, 0.1318], ["Ti", 0.0073, 0.1875, 0.7171], ["O", 0.8169, 0.6754, 0.796], ["O", 0.0979, 0.708, 0.4286], ["O", 0.2919, 0.9714, 0.0824], ["Ti", 0.1353, 0.7436, 0.5993], ["Ti", 0.4032, 0.9304, 0.4338], ["Ti", 0.2924, 0.8317, 0.9444], ["N", 0.2411, 0.3892, 0.2719], ["N", 0.7353, 0.3452, 0.5018], ["O", 0.915, 0.0925, 0.7969], ["Ti", 0.0843, 0.2577, 0.0268], ["O", 0.1399, 0.7758, 0.9189], ["O", 0.5601, 0.9232, 0.9442], ["Ti", 0.9065, 0.0273, 0.9532]]}, "run_times": ["r²SCAN and HSE06 on the channel's crystal in our DFT code (8 atoms): 8 s on 16 vCPUs (Intel Xeon).", "melt and quench of the insulator on the channel with PET-MAD, 10 runs (280 atoms): 668 to 1,707 s each on 16 vCPUs (AMD EPYC, Intel Xeon).", "r²SCAN relaxation of the stack in our DFT code, 10 runs (376 atoms): 231 to 382 s each on 16 vCPUs (AMD EPYC, Intel Xeon).", "melt, quench and vibrations of the glass with PET-MAD, on its energy's gradient, 6 runs (107 atoms): 3,206 to 3,387 s each on 4 vCPUs (AMD EPYC).", "r²SCAN relaxation of the glass in our DFT code, 6 runs (107 atoms): 161 to 536 s each on 16 vCPUs (AMD EPYC, Intel Xeon).", "levels of the glass in our DFT code, once with HSE06 and twice with dielectric-dependent PBE0, 6 runs (107 atoms): 303 to 820 s each on 16 vCPUs (AMD EPYC, Intel Xeon)."]}